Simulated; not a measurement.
{"formula": "C9H12O4", "space_group": "P1", "property": "orbital make-up of the electronic states", "method": {"name": "r²SCAN+rVV10, with Löwdin's projections of the states", "program": "our DFT code", "known_error": "In our tests on 61 crystals, our DFT code and VASP agreed within 0.05 eV on a centre and 1 point on a share nine times in ten, but another choice of orbitals often changes a share by 10 to 60% of itself, and typically moves a centre by 0.1 eV, or by 0.3 for an early metal's d and 0.7 for a metal's p."}, "notes": ["Our DFT code projects the states on free atoms' orbitals, made orthogonal by Löwdin's method, and our own script averages over energy, so counts and shares are approximate.", "A shell's centre is the mean energy of the middle 80% of its filled states, over all its element's atoms, and its marks are the means around their 10% and 90% points. Its count includes its share of the bonds, so a formally empty shell has one too.", "What a shell has below the lowest energy that is counted, as in the 2s bands of N, O and F, is left out, so its count can be short.", "Energies are from the valence-band top, and states are counted down to −12 eV. A shell may have gaps between its marks, so its centre is a mean and needn't be a level. Weight in a distant band can pull a mark far out, and the centre too.", "The shares of the highest filled and the lowest empty state are means over any states that are degenerate with them. Those within 0.3 eV can differ, since a flatter band nearby can outweigh that state.", "The rest of the states lies in shells that aren't named, such as most elements' outer s, or in no orbital, as between the atoms.", "The remaining notes are on the crystal's structure and ground state.", "In a crystal of molecules, the gap in r²SCAN+rVV10 was typically 35 to 45% narrower than by G₀W₀ in our tests."], "values": {"filled_shells": {"C 2p": {"electrons_per_atom": 2.7, "centre_eV": -4.64, "lower_mark_eV": -8.6, "upper_mark_eV": -1.4}, "H 1s": {"electrons_per_atom": 0.7, "centre_eV": -4.78, "lower_mark_eV": -9.3, "upper_mark_eV": -2.2}, "O 2p": {"electrons_per_atom": 4.6, "centre_eV": -3.71, "lower_mark_eV": -8.5, "upper_mark_eV": -0.6}}, "shares_within_0.3_eV_of_the_valence_band_top_percent": {"O 2p": 57, "C 2p": 31, "H 1s": 9, "the rest": 4}, "shares_within_0.3_eV_of_the_conduction_band_bottom_percent": {"C 2p": 73, "O 2p": 20, "H 1s": 2, "the rest": 5}, "shares_of_the_highest_filled_state_percent": {"O 2p": 56, "C 2p": 32, "H 1s": 9, "the rest": 3}, "shares_of_the_lowest_empty_state_percent": {"C 2p": 74, "O 2p": 19, "H 1s": 2, "the rest": 5}}, "structure": {"cell": {"a": 5.346, "b": 7.424, "c": 11.159, "alpha": 77.76, "beta": 80.92, "gamma": 77.9}, "sites": [["C", "1a", 0, 0, 0], ["C", "1a", 0.0292, 0.5553, 0.416], ["C", "1a", 0.0815, 0.6037, 0.0368], ["C", "1a", 0.1454, 0.2772, 0.5338], ["C", "1a", 0.1834, 0.4694, 0.8395], ["C", "1a", 0.1696, 0.8826, 0.0937], ["C", "1a", 0.208, 0.695, 0.1116], ["C", "1a", 0.2375, 0.6091, 0.908], ["C", "1a", 0.3119, 0.9762, 0.1565], ["C", "1a", 0.3465, 0.1606, 0.612], ["C", "1a", 0.6171, 0.6588, 0.5604], ["C", "1a", 0.7333, 0.2071, 0.3011], ["C", "1a", 0.7152, 0.9765, 0.8444], ["C", "1a", 0.8721, 0.4784, 0.3459], ["C", "1a", 0.8785, 0.2928, 0.3676], ["C", "1a", 0.8987, 0.5722, 0.5468], ["C", "1a", 0.9215, 0.8757, 0.9244], ["C", "1a", 1.0292, 0.1637, 0.4648], ["H", "1a", 0.0481, 0.4642, 0.0819], ["H", "1a", 0.091, 0.6839, 0.3651], ["H", "1a", 0.1018, 0.1019, 0.9368], ["H", "1a", 0.1812, 0.0631, 0.4237], ["H", "1a", 0.281, 0.3292, 0.8774], ["H", "1a", 0.2613, 0.06, 0.6847], ["H", "1a", 0.2547, 0.5021, 0.742], ["H", "1a", 0.3441, 0.6085, 0.1721], ["H", "1a", 0.432, 0.2504, 0.653], ["H", "1a", 0.4442, 0.5944, 0.9127], ["H", "1a", 0.4973, 0.0827, 0.5551], ["H", "1a", 0.5464, 0.9408, 0.2764], ["H", "1a", 0.5028, 0.5758, 0.5291], ["H", "1a", 0.5058, 0.247, 0.1787], ["H", "1a", 0.5489, 0.6702, 0.6564], ["H", "1a", 0.5395, 0.0262, 0.9014], ["H", "1a", 0.5903, 0.8, 0.5052], ["H", "1a", 0.6733, 0.8818, 0.7908], ["H", "1a", 0.7525, 0.5731, 0.2805], ["H", "1a", 0.7791, 0.097, 0.7819], ["H", "1a", 0.8285, 0.0814, 0.0442], ["H", "1a", 0.9044, 0.0807, 0.5311], ["H", "1a", 1.0106, 0.6493, 0.5861], ["H", "1a", 0.9768, 0.4705, 0.8471], ["O", "1a", 0.146, 0.7987, 0.8491], ["O", "1a", 0.253, 0.4176, 0.4456], ["O", "1a", 0.3171, 0.146, 0.1254], ["O", "1a", 0.4363, 0.8677, 0.2462], ["O", "1a", 0.6175, 0.3173, 0.2093], ["O", "1a", 0.7242, 0.0377, 0.3308], ["O", "1a", 0.8414, 0.7179, 0.0058], ["O", "1a", 0.94, 0.3789, 0.6074]], "relaxed_in": "r²SCAN+rVV10", "starting_structure": "a measured one from the Crystallography Open Database"}, "ground_state": {"method": "r²SCAN+rVV10", "program": "our DFT code", "energy_above_hull_meV_per_atom": 186, "magnetic_order": "none"}, "notes_on_the_results": {"notes": ["The remaining notes are on the crystal's structure and ground state.", "Its volume ends 9% smaller than in the measured structure from which it began. The calculation leaves out thermal and zero-point expansion."]}, "run_times": {"this_property": ["Our DFT code, r²SCAN+rVV10 single point with density of states (50 atoms, 60 k-points, 440-point k-mesh for the density of states): 4.3 min on 16 vCPUs (Intel Xeon)."]}}